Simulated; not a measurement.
{"formula": "Ca2GeSi", "space_group": "Amm2", "property": "orbital make-up of the electronic states", "method": {"name": "r²SCAN, with Löwdin's projections of the states", "program": "our DFT code", "known_error": "In our tests on 61 crystals, our DFT code and VASP agreed within 0.05 eV on a centre and 1 point on a share nine times in ten, but another choice of orbitals often changes a share by 10 to 60% of itself, and typically moves a centre by 0.1 eV, or by 0.3 for an early metal's d and 0.7 for a metal's p."}, "notes": ["Our DFT code projects the states on free atoms' orbitals, made orthogonal by Löwdin's method, and our own script averages over energy, so counts and shares are approximate.", "A shell's centre is the mean energy of the middle 80% of its filled states, over all its element's atoms, and its marks are the means around their 10% and 90% points. Its count includes its share of the bonds, so a formally empty shell has one too.", "Energies are from the Fermi level, and states are counted down to −17 eV. A shell may have gaps between its marks, so its centre is a mean and needn't be a level. Weight in a distant band can pull a mark far out, and the centre too.", "Densities of states are of both spins, and are converged to about 5%, except beside narrow peaks and in dips. Those at the Fermi level are averaged over about 0.1 eV, so beside a steep edge they take in its tail.", "The rest of the states lies in shells that aren't named, such as most elements' outer s, or in no orbital, as between the atoms. Most metals' empty p shells aren't projected on, so their neighbours' counts and shares take in part of that weight.", "The empty d shell of Ca is projected on for the shares, and not for the counts.", "The d shell of Ca is wide enough to take in part of the neighbours' states, so its weight at the Fermi level can be too high."], "values": {"filled_shells": {"Ge 4s": {"electrons_per_atom": 1.6, "centre_eV": -8.87, "lower_mark_eV": -10.8, "upper_mark_eV": -4.8}, "Ge 4p": {"electrons_per_atom": 3.6, "centre_eV": -2.83, "lower_mark_eV": -6.2, "upper_mark_eV": -1.1}, "Si 3p": {"electrons_per_atom": 3.6, "centre_eV": -2.71, "lower_mark_eV": -6.2, "upper_mark_eV": -1.1}}, "states_at_the_fermi_level_per_eV_per_atom": 0.35, "mean_states_per_eV_per_atom_in_ranges_from_the_fermi_level": {"−1.5 to 0 eV": 0.28, "−0.3 to 0 eV": 0.26, "0 to 0.3 eV": 0.5, "0 to 1.5 eV": 0.53}, "shares_at_the_fermi_level_percent": {"Ca 3d": 55, "Ge 4p": 14, "Si 3p": 14, "Ge 4s": 2, "the rest": 14}, "states_at_the_fermi_level_per_eV_per_atom_of_its_element": {"Ca 3d": 0.39, "Ge 4s": 0.03, "Ge 4p": 0.2, "Si 3p": 0.2}}, "structure": {"cell": {"a": 3.953, "b": 4.554, "c": 10.729}, "sites": [["Ca", "2a", 0, 0, 0], ["Ca", "2b", 0.5, 0, 0.2746], ["Ge", "2a", 0, 0, 0.7093], ["Si", "2b", 0.5, 0, 0.565]], "relaxed_in": "r²SCAN", "starting_structure": "a calculated one from the Open Quantum Materials Database"}, "ground_state": {"method": "r²SCAN", "program": "our DFT code", "energy_above_hull_meV_per_atom": 6, "magnetic_order": "none"}, "notes_on_the_results": {"notes": ["Within 1.5 eV of the Fermi level the density of states, per eV and atom and averaged over about 0.1 eV, is highest (0.57) at +0.75 eV. Within 1.5 eV of the Fermi level it is lowest (0.16) at −0.50 eV."]}, "run_times": {"this_property": ["Our DFT code, r²SCAN single point with density of states, 2 runs (4 atoms, 9×9×9 k-mesh, 4,352-point k-mesh for the density of states): 17 s each on 16 vCPUs (AMD EPYC).", "Of these, the runs added for the analysis of the shells (methods run: r²SCAN) used 4.5 vCPU-minutes.", "Of these, the runs added for the analysis of the Fermi level (methods run: r²SCAN) used 4.5 vCPU-minutes.", "A calculation may also rest on runs that weren't added for it."]}}